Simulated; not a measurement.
{"formula": "RbLaTiSe4", "space_group": "P2_1/m", "property": "effective masses", "method": {"name": "r²SCAN+rVV10 without spin–orbit coupling or phonons, as the bare bands' conductivity masses, averaged over each edge's carriers at 300 K", "program": "The DFT code and BoltzTraP2 26.3.1", "known_error": "In our tests against HSE06 with spin–orbit coupling, r²SCAN's mean masses were 8% off for the electrons of 12 semiconductors and 13% off for the holes of nine, which were mostly too light."}, "notes": ["A carrier's mass is the harmonic mean over directions.", "The distance to the next band is the least at one k-point, among the states within 0.1 eV of the edge.", "Coordinates of k are in the reciprocal axes of the conventional cell.", "The remaining notes are on the crystal's structure and ground state.", "The gap in r²SCAN+rVV10 is typically 20 to 30% too narrow, by our tests."], "caution": "Some of these results are doubtful; see the notes after them.", "values": {"electron_mass_mₑ": 2.6, "electron_masses_by_direction_mₑ": {"along b": 1.2, "at 3° from c": 3.7, "at 3° from the normal to the bc plane": 13}, "electron_density_of_states_mass_mₑ": 3.9, "effective_density_of_conduction_states_at_300_K_per_cm3": 1.9e+20, "conduction_bottom_at": "near k = (0.3, 0, −0.01)", "distance_to_the_next_conduction_band_eV": 0.07, "hole_mass_mₑ": 1.0, "hole_masses_by_direction_mₑ": {"along b": 0.45, "at 21° from [10−1]": 1.7, "at 4° from [101]": 7.8}, "hole_density_of_states_mass_mₑ": 2.3, "effective_density_of_valence_states_at_300_K_per_cm3": 8.5e+19, "valence_top_at": "near k = (0.35, 0, 0.31)", "distance_to_the_next_valence_band_eV": 0.01}, "structure": {"cell": {"a": 7.034, "b": 6.963, "c": 9.319, "beta": 108.56}, "sites": [["Rb", "2e", 0.2294, 0.25, 0.4358], ["La", "2e", 0.2722, 0.25, 0.9497], ["Ti", "2e", 0.7144, 0.25, 0.8165], ["Se", "2e", 0.9149, 0.25, 0.0726], ["Se", "2e", 0.9182, 0.25, 0.6587], ["Se", "4f", 0.4839, 0.5096, 0.778]], "relaxed_in": "r²SCAN+rVV10", "starting_structure": "a calculated one from the Alexandria database"}, "ground_state": {"method": "r²SCAN+rVV10", "program": "dft", "energy_above_hull_meV_per_atom": 12, "magnetic_order": "none"}, "notes_on_the_results": {"notes": ["HSE06 puts the conduction bottom at zone-boundary point k = (0.5, 0, 0), so the electrons' masses may differ from these."]}, "run_times": {"this_property": ["r²SCAN+rVV10 single point with band energies, 5 runs (14 atoms, 24 k-points): from 11 s (bands at 39 k-points) to 55 s (bands at 320 k-points) on 16 vCPUs, summing to 2.9 min.", "r²SCAN+rVV10 single point with band energies (14 atoms, 24 k-points, bands at 2 k-points): 16 s on 4 vCPUs (Intel Xeon).", "BoltzTraP2, band interpolation and Boltzmann transport (14 atoms, 9 bands, 477 irreducible k-points): 4 s on 4 vCPUs (AMD EPYC).", "Together these used 48 vCPU-minutes."]}}